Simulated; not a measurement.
{"formula": "Ba2P2Se6", "space_group": "P2_1/c", "property": "point defect", "of": {"defect": "O on Se's site", "site": ["Se", "4e", 0.1455, 0.2022, 0.9633]}, "method": {"name": "r²SCAN+rVV10 supercell at one k-point, searched from several starting structures in PBEsol, corrected for its size, and set against HSE06's band edges", "program": "VASP 6.6.1, with our DFT code for the band edges and the permittivity, and pydefect 0.10.1 for the correction", "known_error": "This sort of defect wasn't checked systematically, but donors' levels deeper than 0.1 eV were 0.4 eV from measured ones on average, and anion vacancies' 0.6 eV, and localised holes were up to 0.8 eV too deep; formation energies were 0.5 eV off for Schottky and Frenkel pairs, nearly all in halides, and a like calculation of neutral oxygen vacancies was 0.8 eV off."}, "notes": ["Charges from +2 to −2 were calculated, in a supercell of 60 atoms whose images lie 10.6 Å apart. There, at one mean-value k-point, away from Γ, VASP relaxed 19 defect structures with PBEsol, and then, with r²SCAN+rVV10, the best at each charge that the defect held. A relaxation stops, often at its first step in the second functional, once it is predicted to gain under 4 meV more in the first or 8 meV in the second, and that gain is counted. One that runs out of steps may have up to 50 meV left. The size correction (after Kumagai and Oba) uses a static permittivity of 8.8 to 10.3 by axis. Of three sites it is on the one that is lowest at a charge of 0, by 0.09 and 0.21 eV in PBEsol. Its other charges were started only there, and on another site its levels may differ.", "O₂ is taken as no richer than at 1000 K and 1 bar, and all else is at 0 K.", "The remaining notes are on the crystal's structure and ground state.", "The gap in r²SCAN+rVV10 is typically 20 to 30% too narrow, by our tests."], "caution": "Some of these results are doubtful; see the notes after them.", "structure": {"cell": {"a": 7.045, "b": 7.857, "c": 12.437, "beta": 123.68}, "sites": [["Ba", "4e", 0.2099, 0.0921, 0.2499], ["P", "4e", 0.1049, 0.6117, 0.0598], ["Se", "4e", 0.1455, 0.2022, 0.9633], ["Se", "4e", 0.2839, 0.7063, 0.9734], ["Se", "4e", 0.3257, 0.5175, 0.2571]], "relaxed_in": "r²SCAN+rVV10", "starting_structure": "a measured one from the Crystallography Open Database"}, "values": {"host_band_gap_eV": 3.13, "stable_charges": [1, 0], "further_charges_may_be_stable": true, "transition_levels": [{"charges": "+1/0", "above_valence_band_eV": 0.16, "below_conduction_band_eV": 2.97}], "formation_energy_with_fermi_level_at_valence_band_top_eV": {"+1": 0.42, "0": 0.58}, "formation_energy_with_fermi_level_in_mid_gap_eV": 0.58, "growth_for_these_energies": {"favours_the_defect": "most", "chemical_potentials_from_elements_at_0_K_eV": {"O": -3.46, "Se": -0.45}, "in_equilibrium_with": ["elemental P", "solid Ba₂P₂O₇ from the Materials Project", "solid Ba₃(PO₄)₂ from the Materials Project"]}, "unpaired_electrons": {"+1": 1, "0": 0}}, "ground_state": {"method": "r²SCAN+rVV10", "program": "our DFT code", "energy_above_hull_meV_per_atom": 0, "magnetic_order": "none"}, "notes_on_the_results": {"notes": ["Aligned by the mean electrostatic potential, HSE06's valence-band top lies 0.33 eV below r²SCAN+rVV10's, and its conduction-band bottom 0.26 eV above r²SCAN+rVV10's, whose gap is 2.54 eV with the supercell's settings. Unless it is said below, a deep level stays put while those edges move, so its depth changes by that edge's shift.", "At the level (+1/0) the hole is localised on a pair of Se that were 3.63 Å apart. Its energy is taken from the orbital that it empties, in the distorted cell with that orbital filled, since r²SCAN would spread it out, and moves with the valence-band top from r²SCAN to HSE06. In our tests holes that spread this far over their neighbours came out 0.2 to 0.3 eV too deep in a cell of the usual size.", "At a charge of 0, it has 1 P at 1.54 Å, where Se had 1 P at 2.18 Å, and lies 0.8 Å off the site. At a charge of −2, it has 1 P at 1.54 Å, where Se had 1 P at 2.18 Å, and lies 0.8 Å off the site. At a charge of +1 the defect has the localised hole. It is shared by two Se, which close from 3.63 to 3.49 Å and hold 32% and 23% of its orbital.", "The following capture's numbers are only for information, and aren't settled, since the carrier is loosely trapped, and in GaN such a one's emission came out 0.8 eV too low. At a charge of +1 the defect can capture an electron from the conduction-band bottom, which frees 2.97 eV. The atoms then move, by 4.1 amu^½ Å in mass-weighted distance, and give 0.33 eV to phonons, so the emission peaks at 2.64 eV. Of that relaxation, 0.11 eV is the correction for the cell's size, mostly for the ions' polarisation beyond it. The motion and its forces are only those within the cell. By the forces that set off that motion, the phonons' mean energy is 25 meV, and so the Huang–Rhys factor is 13. That makes the band 0.21 eV wide at half its height in the cold, and 0.32 eV at 300 K. The two states' parabolas cross 5.2 eV up, which is the classical barrier to capture without light. Any error in HSE06's gap passes into these energies.", "These further numbers aren't settled. With a calculated band mass of 1.1 free-electron masses, a hydrogen-like model would bind the hole at a charge of −1 by roughly 0.69 eV, though it doesn't hold for so tight an orbit.", "At a charge of −2, but for the move of the conduction-band bottom to HSE06's, electrons are bound hardly more deeply than in the perfect crystal, if at all, and may lie on the host. So that charge isn't counted. Whether a charge more negative than 0 is stable isn't known, since that turns on an energy that this method can't give.", "These numbers aren't settled, and are only for information. With the Fermi level at the valence-band top, the formation energy came out at 6.17 eV at a charge of −2. Counted from the valence-band top, the runs put the level (0/−2) at 2.80 eV.", "At a charge of +1 the hole is no deeper than so loose a carrier can come out too deep, so it may not be localised at all. An electron that might trap itself beside it wasn't sought. Only the nearest neighbours are listed, so longer bonds may be left out. HSE06 often makes so wide a gap too narrow, by a few tenths of an eV or, in the widest, by over 2 eV, so levels may lie further from one edge or both than is given, and one just inside the true gap may be missed. The edges' error also passes into the formation energies of charged states, and of those with a shallow or localised carrier.", "The remaining notes are on the crystal's structure and ground state.", "Learned potentials relaxed some other structures of this formula and put them higher, and DFT didn't calculate them, so one may still be lower."]}, "run_times": {"this_property": ["Our DFT code, r²SCAN single point, 2 runs (20 atoms): 11 s (24 k-points) and 58 s (72 k-points) on 4 vCPUs (Intel Xeon).", "Our DFT code, r²SCAN single point with band energies, 2 runs (20 atoms, 24 k-points): 19 s (bands at 65 k-points) and 27 s (bands at 55 k-points) on 16 vCPUs (AMD EPYC).", "Our DFT code, r²SCAN single point with band energies, 2 runs (20 atoms): 26 s (24 k-points, bands at 15 k-points) and 27 s (36 k-points, bands at 4 k-points) on 4 vCPUs.", "Our DFT code, HSE06 single point with band energies (20 atoms, 24 k-points, bands at 3 k-points): 3.5 min on 32 vCPUs (AMD EPYC).", "Our DFT code, r²SCAN DFPT Γ-point phonons, permittivity and Born charges with their ground state (20 atoms, 36 k-points, further k-points of its own for the field's response): 2.4 min on 16 vCPUs (AMD EPYC).", "pydefect, finite-size charge corrections, 28 runs: 2 to 6 s each on 4 vCPUs, summing to 90 s.", "Its runs, timed or not, include those on the perfect crystal, and any on an element, but not those behind its hull of competing phases."]}}